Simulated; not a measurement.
{"formula": "SrCrF5", "space_group": "C2/c", "property": "effective masses", "method": {"name": "r²SCAN+U without spin–orbit coupling or phonons, as the bare bands' conductivity masses, averaged over each edge's carriers at 300 K", "program": "The DFT code and BoltzTraP2 26.3.1"}, "notes": ["A carrier's mass is the harmonic mean over directions.", "The distance to the next band is the least at one k-point, among the states within 0.1 eV of the edge.", "The moments are held in their order, which a real crystal may have lost at 300 K. Another order, even of nearly the same energy, can halve or double a heavy mass.", "Values are capped at 50 mₑ. A heavier mass is only rough, and the interpolation's noise can make it far too light.", "These masses can depend strongly on the U, and with the same U two codes differed by a quarter in one of our tests. Real carriers in such a crystal may hop as small polarons, which are left out.", "Coordinates of k are in the reciprocal axes of the conventional cell.", "The remaining notes are on the crystal's structure and ground state.", "In our tests on five chlorides and bromides, the gap in r²SCAN with a U was up to 1.5 eV too narrow. We have tested no fluoride, whose gap may be several eV too narrow.", "r²SCAN+U can choose the wrong magnetic order, or give one to a crystal that really has none."], "caution": "Some of these results are doubtful; see the notes after them.", "values": {"electron_mass_mₑ": 2.1, "electron_masses_by_direction_mₑ": {"along c": 0.75, "along b": 14, "normal to the bc plane": "over 50"}, "electron_density_of_states_mass_mₑ": 7.2, "effective_density_of_conduction_states_at_300_K_per_cm3": 4.8e+20, "conduction_bottom_at": "zone-boundary point k = (1, 0, 0)", "distance_to_the_next_conduction_band_of_its_spin_eV": 0.91, "hole_mass_mₑ": 29, "hole_masses_by_direction_mₑ": {"along a": 16, "along b": 25, "normal to the ab plane": "over 50"}, "hole_density_of_states_mass_mₑ": 20, "effective_density_of_valence_states_at_300_K_per_cm3": 2.2e+21, "valence_top_at": "zone-boundary point k = (1, 0, 0)", "distance_to_the_next_valence_band_of_its_spin_eV": 0.11}, "structure": {"cell": {"a": 9.302, "b": 6.72, "c": 7.722, "beta": 114.58}, "sites": [["Sr", "4e", 0, 0.453, 0.25], ["Cr", "4a", 0, 0, 0], ["F", "4e", 0, 0.0628, 0.25], ["F", "8f", 0.0115, 0.282, -0.0281], ["F", "8f", 0.2209, 0.0191, 0.6128]], "relaxed_in": "r²SCAN+U (U = 1 eV on Cr)", "starting_structure": "a calculated one from the Open Quantum Materials Database"}, "ground_state": {"method": "r²SCAN+U", "program": "dft", "energy_above_hull_meV_per_atom": 25, "magnetic_order": "antiferromagnetic"}, "notes_on_the_results": {"notes": ["Electrons, whose edge lies at the zone-boundary point k = (1, 0, 0): 0.75 mₑ along c, 14.1 along b and 340 normal to the bc plane, with a harmonic mean of 2.12. Their density-of-states mass, with all bands and valleys, is 7.20 mₑ. At the edge's own wavevector, the next band of its spin lies 1.00 eV higher. Among the states within 0.1 eV of the edge, that vertical distance falls to about 0.91 eV.", "Holes, whose edge lies at the zone-boundary point k = (1, 0, 0): 16.1 mₑ along a, 25.3 along b and 4600 normal to the ab plane, with a harmonic mean of 29.4. Their density-of-states mass, with all bands and valleys, is 19.6 mₑ. At the edge's own wavevector, the next band of its spin lies 0.20 eV lower. Among the states within 0.1 eV of the edge, that vertical distance falls to about 0.11 eV.", "The remaining notes are on the crystal's structure and ground state.", "The crystal's relaxation moved far from the starting structure.", "The crystal lies 25 meV per atom above another structure of this formula, one built by analogy with a form of BaCrF₅, in space group P2_12_12_1.", "In rougher runs, whose k-points may differ, another magnetic order lies only 2.7 meV per Cr above the one that is given, and has a gap in r²SCAN+U that is about 0.4 eV narrower."], "on_the_method": {"known_error": "We have no test on magnets or on bands as narrow as its holes', whose masses depend strongly on the functional and the U, and whose real carriers often hop as small polarons."}}, "run_times": {"this_property": ["r²SCAN+U single point with band energies, 6 runs (14 atoms, 196 k-points, spin-polarised): from 14 s (bands at 1 k-point) to 53 s (bands at 320 k-points) on 16 vCPUs, summing to 3.8 min.", "BoltzTraP2, band interpolation and Boltzmann transport (14 atoms, 6 bands, 659 irreducible k-points): 10 s on 4 vCPUs (Intel Xeon).", "Together these used 61 vCPU-minutes."]}}